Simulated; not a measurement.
{"formula": "LaRh2In5", "space_group": "Immm", "property": "Bader charges", "method": {"name": "r²SCAN, with Bader's analysis of the density", "program": "our DFT code", "known_error": "In our tests on over 100 crystals, our DFT code's and VASP's mean charges of an element differed by 0.01 e in the median, and by about 0.3 e at most, in perchlorates, where our DFT code's match a calculation with all the electrons."}, "notes": ["A Bader charge is not an oxidation state: in a salt it's usually smaller, and in an alloy it also counts how the atoms share the space.", "Our own script averages the atoms' charges, and gives any maximum of the density on a bond between two like atoms of a non-metal or metalloid to those atoms.", "Electrons between the atoms, as in an electride, count as an atom's unless the density has a maximum there."], "structure": {"cell": {"a": 4.294, "b": 7.96, "c": 10.565}, "sites": [["La", "2a", 0, 0, 0], ["Rh", "4j", 0.5, 0, 0.2534], ["In", "2d", 0.5, 0, 0.5], ["In", "8l", 0, 0.1941, 0.3456]], "relaxed_in": "r²SCAN", "starting_structure": "a calculated one from the Alexandria database"}, "values": {"mean_charges_e": {"La": 1.57, "Rh": -1.13, "In": 0.14}, "mean_basin_volumes_Å3": {"La": 25.3, "Rh": 22.8, "In": 22.0}}, "ground_state": {"method": "r²SCAN", "program": "our DFT code", "energy_above_hull_meV_per_atom": 51, "magnetic_order": "none"}, "run_times": {"this_property": ["Our DFT code, r²SCAN single point with Bader charges (8 atoms, 540 k-points): 29 s on 4 vCPUs (AMD EPYC)."]}}